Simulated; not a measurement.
{"formula": "KSbSe2", "space_group": "P2/c", "property": "relaxed structure and ground state", "method": {"name": "PBE", "program": "VASP 6.6.1", "in_general": "The crystal is relaxed with density functional theory in VASP, a plane-wave PAW code, using PBE, a GGA functional, with spin. DFT starts from a learned potential's guess (PET-MAD or PET-OMat) where that lies near the starting structure, and from the starting structure too where the guess goes far. A few collinear magnetic orders are tried wherever a moment survives, and the relaxation keeps the starting symmetry unless such an order lowers it. All this is at 0 K, for perfectly ordered crystals, without zero-point energy, spin–orbit coupling, a Hubbard U or long-range dispersion forces. VASP gives the energies, forces and stresses, and our own optimiser moves the atoms and the cell, with the stress corrected for the finite cutoff."}, "values": {"volume_Å3_per_atom": 34.52, "density_g_per_cm3": 3.83, "formation_energy_eV_per_atom": -0.707, "band_gap_eV": 1.14, "least_direct_gap_eV": 1.26, "magnetic_order": "none"}, "structure": {"cell": {"a": 6.676, "b": 6.617, "c": 13.538, "beta": 112.55}, "sites": [["K", "4g", 0.1364, 0.2373, 0.1207], ["Sb", "4g", 0.4198, 0.2998, 0.8787], ["Se", "4g", 0.2122, 0.2719, 0.6449], ["Se", "4g", 0.3709, 0.3102, 0.3863]], "relaxed_in": "PBE", "starting_structure": "a measured one from the Crystallography Open Database", "before_relaxation": {"space_group": "P-1", "cell": {"a": 6.445, "b": 6.45, "c": 12.481, "alpha": 99.25, "beta": 99.44, "gamma": 103.16}, "sites": [["K", "2i", 0.0637, 0.3241, 0.1536], ["K", "2i", 0.4159, 0.7264, 0.5868], ["Sb", "2i", 0.0792, 0.1955, 0.6512], ["Sb", "2i", 0.4912, 0.7759, 0.086], ["Se", "2i", 0.0631, 0.2142, 0.4057], ["Se", "2i", 0.1036, 0.2157, 0.8792], ["Se", "2i", 0.4758, 0.8173, 0.8646], ["Se", "2i", 0.4909, 0.2526, 0.6762]]}}, "measured": ["The calculation began from the structure of COD 7221206 (Zeitschrift für Naturforschung B 32, 1346, 1977)."], "notes_on_the_results": {"notes": ["Relaxed KSbSe₂: space group P2/c, 16 atoms in the primitive cell, 34.52 Å³ per atom, 3.83 g/cm³", "The crystal began in space group P-1 with 16 atoms in the primitive cell, and ended within 0.03 Å of this higher symmetry.", "Neighbours: K has 6 Se at 3.28 to 3.46 Å [KSe₆ octahedron, angles 72 to 105°]. Sb has 4 Se (2 at 2.60 to 2.61 and 2 at 2.93 to 2.94 Å, the nearest two 102° apart) [SbSe₄, with angles of 87 to 178°]. Se1 has 2 Sb at 2.60 and 2.93 Å (93° apart) and 3 K (1 at 3.28, 1 at 3.40 and 1 at 3.46 Å). Se2 has 2 Sb at 2.61 and 2.94 Å (93° apart) and 3 K (2 at 3.36 and 1 at 3.39 Å).", "DFT ends in this structure from a learned potential's guess, which lay near the starting structure.", "Formation energy: −0.707 eV per atom, from bcc K (space group Im-3m), rhombohedral Sb (space group R-3m) and trigonal Se (space group P3_121).", "Magnetism: no moments survive from a start with parallel spins.", "Band gap (PBE): 1.14 eV, indirect, from the zone-boundary point k = (0, 0.5, 0) to the zone-boundary point k = (0.5, 0.5, 0). The least direct gap is 1.26 eV, at the zone-boundary point k = (0.5, 0.5, 0). Here k is in the reciprocal axes of the conventional cell."]}, "run_times": {"this_calculation": ["VASP, PBE single point (16 atoms, 12 k-points, spin-polarised, light settings): 95 s on 32 vCPUs (AMD EPYC).", "The learned potential PET-OMat, finite-difference Hessian to precondition DFT's relaxation, 3 runs (16 atoms): 8 to 13 s each on 4 vCPUs (AMD EPYC), summing to 33 s.", "VASP, PBE relaxation, 3 runs (16 atoms): from 2.6 min (12 k-points, 4 steps) to 6.7 min (12 k-points, 14 steps) on 32 vCPUs (AMD EPYC), summing to 14 min.", "VASP, PBE single point with band energies (16 atoms, 18 k-points, bands at 103 k-points): 7.6 min on 32 vCPUs (AMD EPYC).", "Together these used 12 vCPU-hours."]}}